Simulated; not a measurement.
{"formula": "CoIr3", "space_group": "Imm2", "property": "orbital make-up of the electronic states", "method": {"name": "r²SCAN, with Löwdin's projections of the states", "program": "our DFT code", "known_error": "In our tests on 61 crystals, our DFT code and VASP agreed within 0.05 eV on a centre and 1 point on a share nine times in ten, but another choice of orbitals often changes a share by 10 to 60% of itself, and typically moves a centre by 0.1 eV, or by 0.3 for an early metal's d and 0.7 for a metal's p."}, "notes": ["Our DFT code projects the states on free atoms' orbitals, made orthogonal by Löwdin's method, and our own script averages over energy, so counts and shares are approximate.", "A shell's centre is the mean energy of the middle 80% of its filled states, over all its element's atoms, and its marks are the means around their 10% and 90% points. Its count includes its share of the bonds, so a formally empty shell has one too.", "Energies are from the Fermi level, and states are counted down to −12 eV. A shell may have gaps between its marks, so its centre is a mean and needn't be a level. Weight in a distant band can pull a mark far out, and the centre too.", "Densities of states are of both spins, and are converged to about 5%, except beside narrow peaks and in dips. Those at the Fermi level are averaged over about 0.1 eV, so beside a steep edge they take in its tail.", "The rest of the states lies in shells that aren't named, such as most elements' outer s, or in no orbital, as between the atoms. Most metals' empty p shells aren't projected on, so their neighbours' counts and shares take in part of that weight.", "These states are calculated without spin–orbit coupling, which would split Ir 5d.", "The remaining notes are on the crystal's structure and ground state.", "r²SCAN puts the magnetic metals Cr, Fe and Co too low in energy beside many of their compounds, so one that has been made can seem unstable, most of all where that element is among its competing phases.", "r²SCAN can give a metal moments that are too large, or that the real one lacks, and can choose the wrong order."], "values": {"filled_shells": {"Co 3d": {"electrons_per_atom": 7.6, "centre_eV": -2.91, "lower_mark_eV": -5.3, "upper_mark_eV": -0.7}, "Ir 5d": {"electrons_per_atom": 7.9, "centre_eV": -3.92, "lower_mark_eV": -6.8, "upper_mark_eV": -1.0}}, "states_at_the_fermi_level_per_eV_per_atom": 0.71, "mean_states_per_eV_per_atom_in_ranges_from_the_fermi_level": {"−1.5 to 0 eV": 0.99, "−0.3 to 0 eV": 0.73, "0 to 0.3 eV": 0.76, "0 to 1.5 eV": 1.09}, "shares_at_the_fermi_level_percent": {"Ir 5d": 59, "Co 3d": 34, "the rest": 6}, "states_at_the_fermi_level_per_eV_per_atom_of_its_element": {"Co 3d": 0.98, "Ir 5d": 0.56}}, "structure": {"cell": {"a": 2.702, "b": 8.599, "c": 4.685}, "sites": [["Co", "2a", 0, 0, 0], ["Ir", "2b", 0, 0.5, -0.0012], ["Ir", "4d", 0, 0.25, 0.6723]], "relaxed_in": "r²SCAN", "starting_structure": "a calculated one from the Alexandria database"}, "ground_state": {"method": "r²SCAN", "program": "our DFT code", "energy_above_hull_meV_per_atom": 2, "magnetic_order": "ferromagnetic"}, "notes_on_the_results": {"notes": ["Within 1.5 eV of the Fermi level the density of states, per eV and atom and averaged over about 0.1 eV, is highest (1.46) at +0.85 eV. Within 1.5 eV of the Fermi level it is lowest (0.71) at −0.05 eV."]}, "run_times": {"this_property": ["Our DFT code, r²SCAN single point with density of states (4 atoms, 14×14×14 k-mesh, 25×25×25 k-mesh for the density of states, spin-polarised): 2.0 min on 16 vCPUs (AMD EPYC)."]}}